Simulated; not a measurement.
{"formula": "Zr3Co8Cu", "space_group": "R3m", "property": "plasma frequency and Fermi velocity", "method": {"name": "r²SCAN", "program": "The DFT code and BoltzTraP2 26.3.1", "known_error": "In our tests on 28 metals, its plasma frequencies missed the measured ones by 13% in the median and were mostly too high, most of all in the magnets Fe and FeSn, at 1.7 and 2.6 times the measured."}, "notes": ["BoltzTraP2 interpolated the bands from 396 irreducible k-points. The sums over the Fermi surface are at 300 K, without spin–orbit coupling. The plasma frequency is Drude's, unscreened. All electrons are taken to have one mean free path λ, which isn't calculated. Correlations that make electrons heavier are left out.", "These are the figures of the magnetic order that is given, and can change much with that order.", "The remaining notes are on the crystal's structure and ground state.", "r²SCAN puts the magnetic metals Cr, Fe and Co too low in energy beside many of their compounds, so one that has been made can seem unstable, most of all where that element is among its competing phases.", "r²SCAN can give a metal moments that are too large, or that the real one lacks, and can choose the wrong order."], "values": {"plasma_frequency_eV": 2.53, "rms_fermi_velocity_1e5_m_per_s": 1.84, "resistivity_times_mean_free_path_1e-16_ohm_m2": 17.4, "lowest_plasma_frequency_eV": 2.36, "highest_plasma_frequency_eV": 2.61, "resistivity_times_mean_free_path_along_best_axis_1e-16_ohm_m2": 17.1, "resistivity_times_mean_free_path_along_worst_axis_1e-16_ohm_m2": 18.1, "spin_polarisation_of_current_percent": 50}, "structure": {"cell": {"a": 4.844, "c": 23.674}, "sites": [["Zr", "3a", 0, 0, 0], ["Zr", "3a", 0, 0, 0.1294], ["Zr", "3a", 0, 0, 0.5156], ["Co", "3a", 0, 0, 0.3173], ["Co", "3a", 0, 0, 0.8176], ["Co", "9b", 0.1667, 0.8333, 0.4001], ["Co", "9b", 0.1648, 0.8352, 0.9021], ["Cu", "3a", 0, 0, 0.6353]], "relaxed_in": "r²SCAN", "starting_structure": "a calculated one from the Alexandria database"}, "ground_state": {"method": "r²SCAN", "program": "dft", "energy_above_hull_meV_per_atom": 47, "magnetic_order": "ferromagnetic"}, "notes_on_the_results": {"notes": ["The plasma frequency is 2.61 eV in the ab plane and 2.36 along c, with a root mean square of 2.53.", "The resistivity times λ is 17.1 × 10⁻¹⁶ Ω m² in the ab plane and 18.1 along c, with a harmonic mean of 17.4.", "The mean plasma frequency is 2.19 eV for the majority spin and 1.27 eV for the minority spin, which add in squares. In these sums the two spins have 0.24 and 0.73 states per eV and atom, with root-mean-square velocities of 3.17 and 1.06 × 10⁵ m/s. With one relaxation time, the current's spin polarisation is 50%, in favour of the majority spin."]}, "run_times": {"this_property": ["r²SCAN single point with band energies, 6 runs (12 atoms, 784 k-points, spin-polarised): from 37 s (bands at 58 k-points) to 2.2 min (bands at 320 k-points) on 16 vCPUs (AMD EPYC), summing to 7.1 min.", "BoltzTraP2, band interpolation and Boltzmann transport, 3 runs (12 atoms, 19 bands): from 5 s (144 irreducible k-points) to 8 s (396 irreducible k-points) on 4 vCPUs (AMD EPYC), summing to 19 s.", "Together these used 1.9 vCPU-hours."]}}